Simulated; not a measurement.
{"formula": "C2H3N5O2", "space_group": "P2_12_12_1", "property": "band gap", "method": {"name": "HSE06, without phonons or spin–orbit coupling, but for the values that name the coupling", "program": "dft", "known_error": "In our tests on crystals of molecules or rare-gas atoms, HSE06's gap was 2 to 4.6 eV narrower than our G₀W₀'s and 3.8 narrower than one measured band gap, though 0.3 above one edge of absorption."}, "notes": ["HSE06's band edges were sought on its k-mesh, at points where the ground state's bands lie at or near their edges, and where its own levels pointed to a narrower gap. So a place that symmetry doesn't fix is usually taken from those bands, and is only rough.", "Coordinates of k are in the reciprocal axes of the conventional cell."], "values": {"band_gap_eV": 5.0, "gap_type": "indirect", "valence_top_at": "near k = (0.08, 0.04, 0)", "conduction_bottom_at": "near k = (0.42, 0.21, 0)", "least_direct_gap_eV": 5.11, "least_direct_gap_at": "near k = (0.21, 0, 0)", "band_gap_with_spin_orbit_eV": 5.0}, "structure": {"cell": {"a": 3.406, "b": 9.293, "c": 13.967}, "sites": [["C", "4a", 0.0615, 0.1982, 0.3955], ["C", "4a", 0.2031, 0.0064, 0.844], ["H", "4a", 0.0215, 0.8102, 0.1044], ["H", "4a", 0.0733, 0.0905, 0.8007], ["H", "4a", 0.1972, 0.8963, 0.4807], ["O", "4a", 0.0533, 0.0245, 0.156], ["O", "4a", 0.1716, 0.793, 0.5827], ["N", "4a", 0.032, 0.1086, 0.4673], ["N", "4a", 0.1606, 0.7931, 0.7375], ["N", "4a", 0.1797, 0.9832, 0.4336], ["N", "4a", 0.2312, 0.1407, 0.1577], ["N", "4a", 0.2225, 0.1309, 0.3179]], "relaxed_in": "r²SCAN+rVV10", "starting_structure": "a measured one from the Crystallography Open Database"}, "ground_state": {"method": "r²SCAN+rVV10", "program": "dft", "energy_above_hull_meV_per_atom": 576, "band_gap_eV": 3.92, "magnetic_order": "none"}, "notes_on_the_results": {"notes": ["Spin–orbit coupling doesn't change the gap in r²SCAN on this structure, and so is taken not to change HSE06's.", "The remaining notes are on the crystal's structure and ground state.", "Its volume ends 6% smaller than in the measured structure from which it began. The calculation leaves out thermal and zero-point expansion.", "Another structure of this formula, a measured one (COD 4037665) in space group Iba2, made of separate C₂H₃O₂N₅ molecules whose atoms are bonded differently, lies 22 meV per atom below the crystal."]}, "run_times": {"this_property": ["HSE06 single point with band energies (48 atoms, 12 k-points, bands at 7 k-points): 23 s on 16 vCPUs (AMD EPYC).", "r²SCAN single point (48 atoms, 20 k-points): 23 s on 4 vCPUs (AMD EPYC).", "r²SCAN single point (48 atoms, 84 k-points): 16 s on 16 vCPUs (AMD EPYC).", "r²SCAN single point with band energies, 3 runs (48 atoms, 20 k-points): from 11 s (bands at 8 k-points) to 25 s (bands at 58 k-points) on 16 vCPUs (AMD EPYC), summing to 53 s.", "r²SCAN+SOC single point with band energies (48 atoms, 20 k-points, with a search for the band edges over many further k-points): 1.8 min on 16 vCPUs (AMD EPYC).", "Together these used 55 vCPU-minutes.", "Of these, the runs added for a study of the band edges with spin–orbit coupling (methods run: r²SCAN, r²SCAN+SOC) used 48 vCPU-minutes.", "A calculation may also rest on runs that weren't added for it."]}}